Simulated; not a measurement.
{"formula": "Dy3CuSnS7", "space_group": "P6_3", "property": "relaxed structure and formation energy", "method": {"name": "r²SCAN", "program": "our DFT code", "known_error": "On compounds of trivalent lanthanides with 4f in the core in our tests, it missed measured volumes by 1.5% and five formation enthalpies by 0.1 eV per atom on average. Its competing phases and elements may have used any of our builds. Put on one zero, their energies agreed within 0.13 meV per atom in nine of ten, but about one magnetic run in fifty ended in another state."}, "notes": ["A learned potential took the relaxation's first steps, and DFT finished it. No distortion of lower symmetry was looked for, except any that an order of spins or orbitals brings, so the crystal may be unstable against one.", "The values with spin–orbit coupling rest on a further run, with no atom moved. All the others leave it out.", "The hull is built from a list of measured and predicted phases of these elements, in the same method. Most of those were relaxed by a learned potential and then loosely by DFT, which in a few left the potential's cell as it was.", "A label such as S1 counts that element's sites, in the structure's order.", "Our list of phases has no other structure of this formula, so none was compared.", "Dy is calculated as trivalent, with its 4f electrons held in the core, so their moment and levels are left out. Its PAW file is pslibrary's, regenerated with an added f projector that was set by agreement with VASP.", "Holding 4f in the core leaves false steps in formation energy from one lanthanide to the next. The energy above the hull mostly cancels these steps. A frozen 4f shell overstates the lanthanides' contraction. In our r²SCAN tests against measured cells, insulators' volumes were typically 2% too large with Pr or Nd and 1 to 2% too small with Dy to Tm, against 0.5% too large with Y, La or Lu.", "r²SCAN puts Cu's and Ag's filled d levels too high, so such a compound's gap is typically 0.6 to 1.1 eV too narrow, and can close.", "Its values with spin–orbit coupling are our DFT code's without it, plus the changes that VASP finds in r²SCAN, since our DFT code can't add it with our PAW files that hold 4f electrons in the core."], "structure": {"cell": {"a": 9.712, "c": 6.245}, "sites": [["Dy", "6c", 0.1532, 0.3602, 0], ["Cu", "2a", 0, 0, 0.1158], ["Sn", "2b", "1/3", "2/3", 0.4348], ["S", "2b", "1/3", "2/3", 0.8162], ["S", "6c", 0.0825, 0.5607, 0.2544], ["S", "6c", 0.1165, 0.2613, 0.5823]], "relaxed_in": "r²SCAN", "before_relaxation": {"source": "a calculated one from the Materials Project", "space_group": "P6_3", "cell": {"a": 9.756, "c": 6.258}, "sites": [["Dy", "6c", 0.148, 0.3594, 0], ["Cu", "2a", 0, 0, 0.1174], ["Sn", "2b", "1/3", "2/3", 0.4358], ["S", "2b", "1/3", "2/3", 0.8197], ["S", "6c", 0.0824, 0.5645, 0.2528], ["S", "6c", 0.1139, 0.2619, 0.5812]]}}, "values": {"formation_energy_eV_per_atom": -1.668, "energy_above_hull_meV_per_atom": 11, "band_gap_eV": 1.83, "gap_is_direct": true, "least_direct_gap_eV": 1.83, "density_g_per_cm3": 5.82, "volume_Å3_per_atom": 21.25, "magnetic_order_without_4f_moments": "none", "formation_energy_with_spin_orbit_eV_per_atom": -1.662, "band_gap_with_spin_orbit_eV": 1.82, "least_direct_gap_with_spin_orbit_eV": 1.82, "dimensions_of_bonding": 3, "is_polar": true, "nearest_neighbours_Å": {"Cu–S": 2.21, "Sn–S": 2.38, "Dy–S": 2.72}, "neighbours": {"Dy": "7 S at 2.72 to 3.15 Å and 1 Cu at 3.13 Å [1 more S at 3.73 Å]", "Cu": "3 S at 2.21 Å, 2 Cu at 3.12 Å and 3 Dy at 3.13 Å [CuS₃ trigonal plane]", "Sn": "4 S (1 at 2.38 and 3 at 2.40 Å) [SnS₄ tetrahedron, angles 100 to 118°]", "S1": "1 Sn at 2.38 Å and 3 Dy at 2.83 Å", "S2": "1 Sn at 2.40 Å and 3 Dy (1 at 2.85, 1 at 2.89 and 1 at 3.15 Å)", "S3": "1 Cu at 2.21 Å and 3 Dy (1 at 2.72, 1 at 2.74 and 1 at 2.82 Å)"}, "shortest_distances_of_other_pairs_Å": {"Dy–Sn": 3.75}, "lowest_mixture_of_other_formulas": [{"formula": "Dy2S3", "space_group": "Ia-3", "share_of_atoms": 0.625, "formation_energy_eV_per_atom": -2.412, "structure_is_by_analogy": true}, {"formula": "Cu3SnS4", "space_group": "I-42m", "share_of_atoms": 0.222, "formation_energy_eV_per_atom": -0.435, "structure_is_from": "Alexandria"}, {"formula": "SnS2", "space_group": "P-3m1", "share_of_atoms": 0.083, "formation_energy_eV_per_atom": -0.492, "structure_is_from": "the Materials Project"}, {"formula": "Sn2S3", "space_group": "Pnma", "share_of_atoms": 0.069, "formation_energy_eV_per_atom": -0.491, "structure_is_from": "the Materials Project"}], "energy_above_that_mixture_meV_per_atom": 11}, "measured": ["Measured: density 5.9 g/cm³ (hexagonal, calculated from X-ray cell).", "Measured: density 5.9 g/cm³ (hexagonal, X-ray density)."], "notes_on_the_results": {"notes": ["Through its 7 S, Dy shares edges with 4 Dy, 1 Cu and 1 Sn, and corners with 6 Dy, 1 Cu and 2 Sn. Through its 3 S, Cu shares edges with 3 Dy, and corners with 3 Dy. Through its 4 S, Sn shares edges with 3 Dy, and corners with 6 Dy.", "The formation energy is relative to hcp Dy (taken without spin, though weak 5d moments would lower that metal by about 20 meV per atom in r²SCAN with 4f frozen), fcc Cu, grey Sn and orthorhombic S₈.", "The relaxed crystal is itself among the listed phases, one from the Materials Project, and the Materials Project or the COD lists a sample in its space group.", "No moments survive from a start with parallel spins.", "The band gap is direct, at a point near k = (0, 0, 0.35). Here k is in the reciprocal axes of the conventional cell.", "In VASP's r²SCAN, the gap with spin–orbit coupling is 1.82 eV, against 1.84 eV without it."]}, "run_times": {"relaxation_and_ground_state": ["The learned potential PET-OMat, first guess at the structure, which DFT may not use (24 atoms): 19 s on 4 vCPUs (Intel Xeon).", "Our DFT code, r²SCAN single point, 2 runs (24 atoms): 48 s (96 k-points) and 54 s (36 k-points, spin-polarised) on 4 vCPUs (AMD EPYC).", "Our DFT code, r²SCAN relaxation (24 atoms, 36 k-points, 6 steps): 19 s on 16 vCPUs (AMD EPYC).", "Our DFT code, r²SCAN single point with band energies, 2 runs (24 atoms, 36 k-points): 14 s (bands at 13 k-points) and 25 s (bands at 53 k-points) on 16 vCPUs (AMD EPYC).", "Our DFT code, r²SCAN single point with band energies (24 atoms, 36 k-points, bands at 6 k-points): 36 s on 4 vCPUs (AMD EPYC)."]}}